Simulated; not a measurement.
{"formula": "Bi10O12(SeO4)3", "space_group": "C2", "property": "point defect", "of": {"defect": "O vacancy", "site": ["O", "4c", 0.2235, 0.2758, 0.3129]}, "method": {"name": "HSE06 supercell at one k-point, with the atoms held where r²SCAN left them after a search in PBEsol, and corrected for its size", "program": "VASP 6.6.1, with our DFT code for the band gap and the permittivities, and pydefect 0.10.1 for the correction", "known_error": "Seven anion vacancies' levels were 0.5 eV from measured ones on average."}, "notes": ["In such a compound of Bi, HSE06's gap may be too wide as well as too narrow, and the levels' depths err with it.", "The remaining notes are on the crystal's structure and ground state.", "With spin–orbit coupling a gap in r²SCAN is usually too narrow, so it needn't be nearer the real one than the gap without."], "caution": "Some of these results are doubtful; see the notes after them.", "structure": {"cell": {"a": 23.791, "b": 5.706, "c": 8.502, "beta": 97}, "sites": [["Bi", "4c", 0.0347, 0, 0.3156], ["Bi", "4c", 0.077, 0.4985, 0.5877], ["Bi", "4c", 0.1463, 0.4959, 0.2398], ["Bi", "4c", 0.1933, 0.9236, 0.5443], ["Bi", "4c", 0.2412, 0.4961, 0.8152], ["Se", "2a", 0, 0.4875, 0], ["Se", "4c", 0.1304, 0.9728, 0.9177], ["O", "2b", 0, 0.2064, 0.5], ["O", "2b", 0, 0.7231, 0.5], ["O", "4c", 0.0201, 0.3278, 0.8553], ["O", "4c", 0.0526, 0.6543, 0.079], ["O", "4c", 0.0798, 0.9031, 0.7759], ["O", "4c", 0.1007, 0.274, 0.3942], ["O", "4c", 0.1077, 0.7578, 0.4154], ["O", "4c", 0.1127, 0.0972, 0.0794], ["O", "4c", 0.1686, 0.7366, 0.9735], ["O", "4c", 0.1739, 0.1518, 0.8371], ["O", "4c", 0.1771, 0.5726, 0.6336], ["O", "4c", 0.2207, 0.7593, 0.3395], ["O", "4c", 0.2235, 0.2758, 0.3129]], "relaxed_in": "r²SCAN", "starting_structure": "a guess, made by putting other elements into another crystal's structure, and relaxing or resizing it with learned potentials"}, "values": {"host_band_gap_eV": 3.91, "stable_charges": null, "transition_levels": [{"charges": "+2/0", "above_valence_band_eV": null, "below_conduction_band_eV": null}]}, "ground_state": {"method": "r²SCAN", "program": "our DFT code", "energy_above_hull_meV_per_atom": 0, "magnetic_order": "none"}, "notes_on_the_results": {"notes": ["Charges from +2 to 0 were calculated, in a supercell of 74 atoms whose images lie 10.2 Å apart. There, at one mean-value k-point, away from Γ, VASP relaxed eight defect structures with PBEsol, and then, with r²SCAN, the best at each charge that the defect held. A relaxation stops, often at its first step in the second functional, once it is predicted to gain under 4 meV more in the first or 8 meV in the second, and that gain is counted. One that runs out of steps may have up to 50 meV left. The size correction (after Kumagai and Oba) uses a static permittivity of 20 to 44 by axis. Of three sites it is on the one that is lowest at a charge of +2, by 0.70 and 1.18 eV in PBEsol. Its other charges were started only there, and on another site its levels may differ. Of the 13 sites that O has, only three were calculated.", "VASP then ran HSE06 on two of the defect's structures and on the perfect cell, with the atoms held. Those are the states that were stable in r²SCAN or might become so, and the hybrid hasn't tested any other charge. The valence-band top is the perfect cell's highest level, moved by r²SCAN's step from its k-point to the true top, and the gap of 3.9 eV is HSE06's by our DFT code. These values leave out spin–orbit coupling, which narrows the ground state's gap by 0.28 eV.", "As the Fermi level rises through the gap, the defect's charge seems to go from +2 to 0. (+2/0) isn't settled: at a charge of +1, the search for a trapped electron found only one that has at most a quarter of its orbital on any one atom, and whose depth this method can't give. Such a carrier can still be a small polaron that one atom shares with its neighbours. By r²SCAN or r²SCAN+rVV10, with the self-interaction taken out, most that we examined had over two thirds of their orbital on seven atoms. Whatever that state's energy, the charges +2 and 0 cross 2.71 eV above the valence-band top and 1.20 eV below the conduction-band bottom. The charge of 0 may not be stable at all, since the state at a charge of +1 may lie lower. No negative state was found to be stable in the gap.", "Counting from the valence-band top, the study from r²SCAN's energies, in the same gap, has (+2/0) unsettled at 2.64 eV. Not all of that study's levels are settled.", "At a charge of +2, its 3 nearest Bi (at first 2.16 to 2.35 Å away) move about 0.3 Å outwards, and its nearest O (at first 2.62 Å away) moves about 0.35 Å inwards. At a charge of 0, its 3 nearest Bi (at first 2.16 to 2.35 Å away) move by up to 0.4 Å outwards and 0.3 Å inwards, and its nearest O (at first 2.62 Å away) moves about 0.2 Å inwards.", "No run was made at a negative charge, since the search stops where PBEsol shows no level of the defect's own for more electrons, so such a state isn't ruled out.", "The remaining notes are on the crystal's structure and ground state.", "The ground state's band edges weren't searched for again with spin–orbit coupling, so its gap with that may be too wide.", "Without spin–orbit coupling, a wide gap in r²SCAN of an oxide of Bi is typically within about 10% of the measured edge of absorption."]}, "run_times": {"this_property": ["Our DFT code, r²SCAN single point, 2 runs (37 atoms): 15 s (25 k-points) and 37 s (80 k-points) on 16 vCPUs (AMD EPYC).", "Our DFT code, HSE06 single point with band energies (37 atoms, 15 k-points, bands at 6 k-points): 19 min on 16 vCPUs (Intel Xeon).", "Our DFT code, r²SCAN single point with band energies (37 atoms, 36 k-points, bands at 4 k-points): 30 s on 16 vCPUs (Intel Xeon).", "Our DFT code, r²SCAN DFPT Γ-point phonons, permittivity and Born charges with their ground state (37 atoms, 25 k-points, further k-points of its own for the field's response): 4.6 min on 16 vCPUs (AMD EPYC).", "Our DFT code, r²SCAN DFPT Γ-point phonons with their ground state (37 atoms, 80 k-points): 14 min on 16 vCPUs (AMD EPYC).", "pydefect, finite-size charge corrections, 16 runs: 2 to 5 s each on 4 vCPUs, summing to 47 s.", "Its runs, timed or not, include those on the perfect crystal, and the semilocal search for the defect's structures."]}}